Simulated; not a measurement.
{"formula": "CuAl3P2Se2", "space_group": "P-4m2", "property": "point defect", "of": {"defect": "Co on Cu's site"}, "method": {"name": "DD-RSH-CAM supercell at one k-point, with the atoms held where r²SCAN left them after a search in PBEsol, and corrected for its size", "program": "VASP 6.6.1, with our DFT code for the band gap and the permittivities, and pydefect 0.10.1 for the correction", "known_error": "Only four levels of V to Ni in semiconductors were checked, which were 0.5 eV from measured ones on average and up to 1.2."}, "notes": ["Charges from +4 to −2 were calculated, in a supercell of 64 atoms whose images lie 11.0 Å apart. There, at one mean-value k-point, away from Γ, VASP relaxed 37 defect structures with PBEsol, and then, with r²SCAN, the best at each charge that the defect held. A relaxation stops, often at its first step in the second functional, once it is predicted to gain under 4 meV more in the first or 8 meV in the second, and that gain is counted. One that runs out of steps may have up to 50 meV left. The size correction (after Kumagai and Oba) uses a static permittivity of 9.1 to 9.2 by axis.", "Where Co has a partly filled d or f shell, its levels are less sure, since its structures and spins come from semilocal functionals, and a hybrid too can misplace such a shell.", "Only the nearest neighbours are listed, so longer bonds may be left out.", "The remaining notes are on the crystal's structure and ground state.", "r²SCAN puts Cu's and Ag's filled d levels too high, so such a compound's gap is typically 0.6 to 1.1 eV too narrow, and can close."], "caution": "Some of these results are doubtful; see the notes after them.", "values": {"host_band_gap_eV": 2.4, "stable_charges": [1, 0], "further_charges_may_be_stable": true, "transition_levels": [{"charges": "+1/0", "above_valence_band_eV": null, "below_conduction_band_eV": null}]}, "structure": {"cell": {"a": 3.891, "c": 11.126}, "sites": [["Cu", "1a", 0, 0, 0], ["Al", "1d", 0, 0, 0.5], ["Al", "2f", 0.5, 0.5, 0.2558], ["P", "2g", 0, 0.5, 0.3773], ["Se", "2g", 0, 0.5, 0.8731]], "relaxed_in": "r²SCAN", "starting_structure": "a calculated one, made by putting other elements into a structure from the Materials Project or the Crystallography Open Database and relaxing it with the learned potential PET-OMat"}, "ground_state": {"method": "r²SCAN", "program": "our DFT code", "energy_above_hull_meV_per_atom": 6, "magnetic_order": "none"}, "notes_on_the_results": {"notes": ["VASP then ran DD-RSH-CAM on four of the defect's structures and on the perfect cell, with the atoms held. Those are the states that were stable in r²SCAN or might become so, with any other spin that lay lowest in PBEsol but that neither of the two could hold, and the hybrid hasn't tested any other charge. The valence-band top is the perfect cell's highest level, moved by r²SCAN's step from its k-point to the true top, and the gap of 2.4 eV is DD-RSH-CAM's by our DFT code. DD-RSH-CAM's share of exact exchange falls from 100% at short range to 14% at long range, which is the inverse of the crystal's electronic permittivity, and is half way between at 0.4 Å. In our tests DD-RSH-CAM gives Cu₂O its measured gap, but makes those of CuCl, CuBr and CuI 0.5 to 0.8 eV too wide.", "As the Fermi level rises through the gap, the defect's charge goes from +1 to 0. (+1/0) isn't settled: at a charge of 0, a further electron may well be held like the one before it, but this method can't show by how much. It isn't known whether the defect can turn negative.", "Counting from the valence-band top, the study from r²SCAN's energies, in HSE06's gap of 1.9 eV, has (+1/0) at 1.05 eV. That puts (+1/0) 0.85 eV below HSE06's conduction-band bottom.", "At a charge of +1, with three unpaired electrons and 97% of the atoms' spin on one Co, it has 4 Se at 2.41 Å, where Cu had 4 Se at 2.40 Å.", "In DD-RSH-CAM some of the charge is in a band at a charge of +2 and −2, so those are left out.", "These further numbers aren't settled. By DD-RSH-CAM's own states, at +2, +1, 0 and −2, (+1/0) lies 0.12 eV inside the conduction band."]}, "run_times": {"this_property": ["Our DFT code, r²SCAN DFPT permittivity and Born charges with their ground state (8 atoms, 128 k-points, further k-points of its own for the field's response): 25 s on 16 vCPUs (AMD EPYC).", "Our DFT code, RPA@r²SCAN dielectric matrix at one q-point with its ground state (8 atoms, 4 k-points, 703 empty bands, 150 eV screening cutoff): 12 s on 16 vCPUs (AMD EPYC).", "Our DFT code, DD-RSH-CAM single point (8 atoms, 147 k-points): 61 s on 16 vCPUs (AMD EPYC).", "Our DFT code, DD-RSH-CAM's screened stand-in single point with band energies (8 atoms, 147 k-points, bands at 3 k-points): 73 s on 16 vCPUs (AMD EPYC).", "Our DFT code, r²SCAN single point (8 atoms, 50 k-points): 7 s on 4 vCPUs (AMD EPYC).", "Our DFT code, HSE06 single point with band energies (8 atoms, 147 k-points, bands at 3 k-points): 71 s on 16 vCPUs (AMD EPYC).", "Our DFT code, r²SCAN single point with band energies (8 atoms, 128 k-points, bands at 4 k-points): 8 s on 4 vCPUs (AMD EPYC).", "Our DFT code, r²SCAN DFPT Γ-point phonons, permittivity and Born charges with their ground state (8 atoms, 128 k-points, further k-points of its own for the field's response): 35 s on 16 vCPUs (AMD EPYC).", "pydefect, finite-size charge corrections, 41 runs: 2 to 3 s each on 4 vCPUs, summing to 90 s.", "Its runs, timed or not, include those on the perfect crystal, and the semilocal search for the defect's structures."]}}